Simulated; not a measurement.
{"material": "amorphous B₅₆Ca₃₈Al₆ oxide", "nominal_atomic_percent": {"Al": 2.6, "B": 24.24, "Ca": 16.45, "O": 56.71}, "how_its_cells_were_made": "The learned potential PET-MAD-S 1.6 cooled 6 melts of about 98 atoms (starting temperature 2600 to 3300 K) at 71 to 90 K/ps, with its pressure corrected to DFT's, to 45% of their starting temperature, and then to 300 K in a few ps. VASP, in r²SCAN+rVV10 without spin, then relaxed each glass's atoms and volume at 0 K. Springs kept the hot anions from pairing. So fast a quench leaves more disorder than a real glass has, and the composition may really crystallise or unmix.", "cells": 6, "density": {"method": "The volume that VASP's r²SCAN+rVV10 gave after the learned potential's quench.", "known_error": "It was 4% from the measured density (root mean square) in 45 oxide glasses and dense films.", "g_per_cm3": 2.72}, "thermal_conductivity": {"method": "Calculated by the harmonic theory of Allen and Feldman, in r²SCAN+rVV10 without spin, by our plane-wave PAW DFT code. That relaxed each cell's atoms again at its volume, to 0.003 eV/Å, and found its force constants by perturbation theory, at 500 eV and Γ. They were interpolated to 4×4×4 wavevectors, with the long-ranged forces of the Born charges. A mode's diffusivity sums its couplings to the others by the heat flux, and we gave that sum's delta function a Gaussian's standard deviation of 1.3 to 1.5 meV, which is four spacings of the lower half of the modes. The modes have Bose–Einstein statistics, and the structure is frozen at every temperature. Anharmonicity, the long free paths of sound waves, any electrons' heat and a film's interfaces are left out.", "known_error": "It usually reads low, and it failed its check on films. For about 55 bulk oxide glasses at room temperature, it gave a median 0.8 of the measured value, and 0.65 to 1.1 for eight in ten. About a quarter of those were measured as diffusivities, which we multiplied by our own heat capacities. For 19 oxide and nitride films the median was 0.8 too, but that range was 0.5 to 1.6, and it predicted the changes between one laboratory's films no better than assuming none. In–Zn and In–Ga–Zn oxides read 0.45 to 0.75, and no oxide of Hf or Zr could be checked. Other temperatures are nearly unchecked, and the cold values can be much lower still, as Si₃N₄'s was at 100 K.", "numerical_tests": "In tests on three to fourteen oxide cells each, other k-points, a higher cutoff or HSE06 moved the value at 300 K by under 2%. Twice the atoms moved Al₂O₃'s by 2%, and SiO₂'s by −1 ± 8%. VASP's force constants, with our own sum, agreed within 3% in two cells.", "at_300_k_w_per_m_k": 0.751, "its_standard_error_over_the_cells": 0.01, "by_cell_at_300_k_w_per_m_k": {"1": 0.762, "2": 0.732, "3": 0.721, "4": 0.741, "5": 0.751, "6": 0.796}, "thermal_diffusivity_at_300_k_mm2_per_s": 0.344, "by_temperature_w_per_m_k": {"100 K": 0.441, "150 K": 0.579, "200 K": 0.66, "250 K": 0.713, "300 K": 0.751, "400 K": 0.802, "500 K": 0.837, "600 K": 0.86}}, "minimum_thermal_conductivity": {"method": "Cahill and Pohl's formula, for comparison, with the speeds of sound from Voigt's averages of VASP's r²SCAN+rVV10 elastic constants. For those a learned potential proposed how the ions follow a strain.", "known_error": "For about 75 oxides and nitrides, the value at 300 K was a median 1.0 times the measured one, and 0.7 to 1.6 for eight in ten. Such cells' Young's moduli average about a fifth under the measured ones, so the speeds are probably a tenth low.", "longitudinal_and_transverse_speeds_km_per_s": [6.06, 3.12], "at_300_k_w_per_m_k": 1.1, "at_high_temperature_w_per_m_k": 1.3}, "thermodynamics": {"method": "Our harmonic sums over the same r²SCAN+rVV10 modes of our DFT code, at constant volume.", "known_error": "They weren't checked against measurements. They leave out anharmonicity, expansion, the glass transition and the configurational entropy.", "heat_capacity_j_per_g_k": {"100 K": 0.319, "150 K": 0.482, "200 K": 0.61, "250 K": 0.715, "300 K": 0.803, "400 K": 0.936, "500 K": 1.03, "600 K": 1.09}, "vibrational_entropy_at_300_k_j_per_k_and_mole_of_atoms": 15.3, "zero_point_energy_mev_per_atom": 103.0}, "vibrations": {"method": "Our sums over the same harmonic r²SCAN+rVV10 modes and Allen–Feldman diffusivities of our DFT code, with the cells pooled. A participation ratio is 1 where all atoms share a mode's energy equally.", "known_error": "They weren't checked against measurements. In four cells of various glasses, VASP's wavenumbers agreed within about 5 cm⁻¹ (root mean square). So small a cell describes the lowest band poorly, and overstates a localised mode's participation ratio.", "columns": ["per cent of the modes", "their mean diffusivity in mm²/s", "per cent of the conductivity at 300 K", "their mean participation ratio at Γ", "per cent of the infrared intensity at Γ, by the Born charges of every cell"], "by_wavenumber_per_cm": {"0 to 100": [5.7, 0.787, 21.0, 0.34, 0.7], "100 to 200": [15.6, 0.507, 36.1, 0.36, 2.8], "200 to 300": [15.4, 0.368, 23.9, 0.35, 6.7], "300 to 400": [11.0, 0.26, 10.9, 0.32, 6.5], "400 to 500": [6.5, 0.124, 2.7, 0.23, 2.9], "500 to 600": [6.4, 0.087, 1.6, 0.21, 2.7], "600 to 700": [7.6, 0.081, 1.4, 0.23, 4.1], "700 to 800": [7.7, 0.073, 1.0, 0.15, 5.4], "800 to 900": [3.5, 0.07, 0.4, 0.14, 4.2], "900 to 1000": [3.6, 0.044, 0.2, 0.1, 5.0], "1000 to 1100": [3.1, 0.08, 0.2, 0.11, 8.3], "1100 to 1200": [2.9, 0.146, 0.2, 0.09, 11.6], "1200 to 1300": [3.5, 0.141, 0.2, 0.09, 11.8], "1300 to 1400": [3.4, 0.155, 0.2, 0.08, 14.5], "1400 to 1500": [3.3, 0.222, 0.2, 0.09, 10.7], "1500 to 1600": [0.8, 0.121, 0.0, 0.05, 2.2]}}, "dielectric_response": {"method": "Perturbation theory in r²SCAN+rVV10 by our DFT code, on a shifted 2×2×2 mesh, with the ions' part from the harmonic modes at Γ. One soft mode can dominate that part in a cell, so these are medians over every cell.", "known_error": "These weren't themselves checked against measurements. In 356 oxide cells both constants were a median 2% above those of a method in VASP, whose static constant erred by about 25% against measured oxides. That one was 1.6 to 1.8 times too high for five of nine films with much La or Zr, and only 0.4 to 0.6 of the four highest measured constants, those of Nb₂O₅, SrTa₂O₆, LaLuO₃ and a bismuth borate.", "electronic_dielectric_constant": 2.7, "static_dielectric_constant": 8.79, "mean_born_charges_e": {"Al": 2.78, "B": 2.13, "Ca": 2.38, "O": -1.73}}, "run_times": ["r²SCAN+rVV10 relaxation, perturbation theory with a field and Allen–Feldman sums in our DFT code, 6 runs (97 to 104 atoms): 336 to 473 s each on 16 vCPUs (AMD EPYC)."]}